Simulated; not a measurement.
{"formula": "Na2P2S6", "space_group": "P2_1/m", "property": "phonon spectrum", "method": {"name": "harmonic phonons by finite displacements in r²SCAN", "program": "The DFT code for the forces and phonopy 4.13 for the interpolation, with our own scripts for the force constants and sums", "known_error": "In our tests of r²SCAN on insulators without moments, the highest optical frequency at Γ, without any longitudinal shift, was typically 1.3% from the measured one (91 crystals) and the entropy at 298 K 1.2% (62), with nine in ten within about 6 and 4%, but one soft polar mode was 30% too low."}, "notes": ["The force constants are from frozen waves at 8 distinct wavevectors, on a superlattice that is at least 13 Å across.", "The LO–TO splitting is from Born charges and ε∞ found by perturbation theory with r²SCAN.", "The optical frequencies at Γ are without the shift of the longitudinal modes.", "The sums over the modes are given whether or not the crystal survives to each temperature, and leave out anharmonicity and thermal expansion.", "An instability between the calculated wavevectors could be missed, as could a weak one to a uniform strain.", "The Debye temperature is that of a Debye spectrum with the same mean frequency, and can lie far from the usual one, which rests on the sound waves.", "Wavevectors q are in the reciprocal axes of the conventional cell.", "The remaining notes are on the crystal's structure and ground state.", "The gap in r²SCAN is typically 20 to 30% too narrow, by our tests."], "caution": "Some of these results are doubtful; see the notes after them.", "structure": {"cell": {"a": 6.742, "b": 7.89, "c": 9.062, "beta": 91.44}, "sites": [["Na", "4f", 0.1949, 0.0155, 0.3011], ["P", "2e", 0.7155, 0.25, 0.3754], ["P", "2e", 0.8344, 0.25, 0.0688], ["S", "2e", 0.1277, 0.25, 0.0571], ["S", "2e", 0.4578, 0.25, 0.4754], ["S", "2e", 0.6695, 0.25, 0.8871], ["S", "2e", 0.9554, 0.25, 0.5095], ["S", "4f", 0.2639, 0.5529, 0.7836]], "relaxed_in": "r²SCAN", "starting_structure": "a calculated one from the Materials Project"}, "values": {"has_imaginary_modes": null, "highest_frequency_cm-1": 693, "optical_frequencies_at_gamma_cm-1": [37, 41, 45, 55, 63, 63, 64, 73, 82, 84, 91, 92, 104, 105, 108, 110, 117, 134, 137, 138, 144, 149, 155, 172, 174, 180, 184, 186, 189, 213, 216, 220, 221, 241, 242, 254, 259, 259, 260, 306, 309, 344, 345, 380, 386, 417, 418, 525, 526, 533, 546, 597, 605, 630, 642, 657, 672], "highest_longitudinal_frequency_at_gamma_cm-1": 693, "frequencies_at_zone_boundary_cm-1": {"q = (0, 0, 1/2)": [16, 31, 31, 34, 46, 48, 59, 65, 67, 75, 75, 81, 83, 85, 88, 98, 102, 103, 116, 120, 135, 136, 138, 145, 148, 168, 172, 172, 179, 185, 188, 191, 207, 209, 218, 222, 242, 244, 254, 259, 260, 261, 307, 310, 345, 345, 388, 390, 417, 418, 528, 530, 551, 564, 603, 604, 630, 643, 659, 677], "q = (1/2, 0, 0)": [21, 26, 35, 42, 50, 51, 56, 65, 79, 79, 79, 89, 92, 92, 96, 107, 109, 112, 115, 116, 125, 145, 148, 151, 152, 164, 169, 169, 178, 183, 188, 193, 210, 217, 218, 224, 236, 238, 255, 257, 260, 264, 301, 306, 344, 345, 379, 381, 417, 417, 526, 527, 530, 537, 596, 604, 648, 654, 672, 683], "q = (0, 1/2, 0)": [26, 26, 34, 34, 55, 55, 65, 65, 67, 67, 72, 72, 82, 82, 93, 93, 109, 109, 115, 115, 130, 130, 148, 148, 159, 159, 166, 166, 184, 184, 191, 191, 211, 211, 226, 226, 241, 241, 257, 257, 259, 259, 307, 307, 345, 345, 383, 383, 418, 418, 529, 529, 537, 537, 600, 600, 635, 635, 664, 664], "q = (0, 1/2, 1/2)": [28, 28, 43, 43, 54, 54, 61, 61, 69, 69, 82, 82, 86, 86, 93, 93, 97, 97, 124, 124, 132, 132, 142, 142, 159, 159, 168, 168, 185, 185, 188, 188, 209, 209, 221, 221, 240, 240, 257, 257, 260, 260, 308, 308, 345, 345, 386, 386, 418, 418, 525, 525, 550, 550, 599, 599, 635, 635, 666, 666], "q = (1/2, 0, 1/2)": [29, 40, 43, 44, 49, 56, 64, 71, 75, 79, 79, 89, 89, 93, 96, 100, 107, 114, 115, 124, 125, 139, 146, 149, 151, 165, 168, 174, 182, 182, 184, 192, 209, 212, 220, 220, 236, 237, 255, 256, 262, 264, 302, 307, 345, 345, 381, 383, 416, 418, 527, 531, 532, 545, 598, 600, 648, 655, 670, 680], "q = (1/2, 1/2, 1/2)": [36, 36, 49, 49, 59, 59, 66, 66, 76, 76, 85, 85, 92, 92, 103, 103, 108, 108, 111, 111, 139, 139, 150, 150, 160, 160, 164, 164, 185, 185, 186, 186, 208, 208, 222, 222, 236, 236, 256, 256, 262, 262, 304, 304, 345, 345, 382, 382, 417, 417, 529, 529, 537, 537, 599, 599, 646, 646, 672, 672], "q = (1/2, 1/2, 0)": [38, 38, 40, 40, 55, 55, 66, 66, 74, 74, 86, 86, 89, 89, 97, 97, 111, 111, 129, 129, 136, 136, 138, 138, 157, 157, 168, 168, 183, 183, 190, 190, 213, 213, 221, 221, 236, 236, 256, 256, 262, 262, 303, 303, 345, 345, 380, 380, 416, 416, 528, 528, 530, 530, 600, 600, 647, 647, 672, 672]}, "dispersion_cm-1": {"(ζ, 0, 0)": {"ζ = 0": [0, 0, 0, 37, 41, 45, 55, 63, 63, 64, 73, 82, 86, 91, 92, 104, 105, 110, 117, 132, 134, 137, 138, 144, 149, 155, 172, 174, 180, 184, 186, 189, 213, 216, 220, 221, 241, 242, 254, 259, 259, 261, 306, 309, 344, 345, 381, 386, 417, 417, 525, 529, 533, 546, 597, 612, 642, 643, 657, 690], "ζ = 1/4*": [15, 15, 38, 38, 45, 52, 57, 65, 66, 76, 76, 82, 83, 93, 96, 107, 107, 110, 117, 124, 128, 140, 144, 146, 154, 156, 171, 173, 179, 183, 187, 190, 212, 216, 218, 223, 239, 240, 254, 258, 260, 262, 304, 307, 344, 345, 380, 384, 417, 417, 526, 527, 532, 542, 596, 608, 644, 649, 663, 687], "ζ = 1/2": [21, 26, 35, 42, 50, 51, 56, 65, 79, 79, 79, 89, 92, 92, 96, 107, 109, 112, 115, 116, 125, 145, 148, 151, 152, 164, 169, 169, 178, 183, 188, 193, 210, 217, 218, 224, 236, 238, 255, 257, 260, 264, 301, 306, 344, 345, 379, 381, 417, 417, 526, 527, 530, 537, 596, 604, 648, 654, 672, 683]}, "(0, ζ, 0)": {"ζ = 0": [0, 0, 0, 37, 41, 45, 55, 63, 63, 64, 73, 82, 84, 91, 92, 104, 105, 108, 110, 120, 135, 137, 138, 144, 155, 160, 172, 174, 180, 186, 186, 189, 213, 216, 221, 229, 241, 242, 254, 259, 259, 260, 306, 309, 344, 346, 380, 386, 417, 417, 525, 526, 537, 546, 597, 605, 630, 642, 657, 672], "ζ = 1/4*": [14, 20, 31, 35, 43, 50, 62, 63, 65, 65, 72, 78, 83, 86, 94, 98, 106, 109, 111, 122, 127, 136, 145, 146, 154, 162, 167, 172, 183, 185, 187, 190, 212, 213, 223, 228, 241, 242, 255, 258, 259, 260, 306, 308, 345, 346, 381, 385, 417, 417, 525, 530, 534, 544, 598, 603, 631, 640, 659, 670], "ζ = 1/2": [26, 26, 34, 34, 55, 55, 65, 65, 67, 67, 72, 72, 82, 82, 93, 93, 109, 109, 115, 115, 130, 130, 148, 148, 159, 159, 166, 166, 184, 184, 191, 191, 211, 211, 226, 226, 241, 241, 257, 257, 259, 259, 307, 307, 345, 345, 383, 383, 418, 418, 529, 529, 537, 537, 600, 600, 635, 635, 664, 664]}, "(0, 0, ζ)": {"ζ = 0": [0, 0, 0, 37, 41, 45, 55, 63, 63, 64, 73, 82, 84, 91, 92, 104, 105, 108, 110, 117, 134, 137, 144, 148, 149, 155, 174, 175, 180, 184, 186, 189, 213, 216, 220, 221, 241, 247, 254, 259, 259, 260, 306, 309, 344, 345, 386, 391, 417, 417, 525, 533, 546, 569, 597, 607, 631, 642, 657, 677], "ζ = 1/4*": [10, 17, 32, 36, 40, 52, 53, 61, 65, 72, 74, 80, 81, 88, 91, 103, 105, 105, 113, 119, 134, 136, 144, 145, 148, 159, 173, 176, 180, 184, 186, 190, 211, 213, 219, 222, 241, 246, 254, 259, 260, 261, 307, 310, 344, 345, 387, 390, 417, 418, 526, 532, 548, 567, 600, 606, 630, 642, 658, 677], "ζ = 1/2": [16, 31, 31, 34, 46, 48, 59, 65, 67, 75, 75, 81, 83, 85, 88, 98, 102, 103, 116, 120, 135, 136, 138, 145, 148, 168, 172, 172, 179, 185, 188, 191, 207, 209, 218, 222, 242, 244, 254, 259, 260, 261, 307, 310, 345, 345, 388, 390, 417, 418, 528, 530, 551, 564, 603, 604, 630, 643, 659, 677]}}, "density_of_states": {"bin_width_cm-1": 40, "percent_of_modes": [4, 14, 13, 11, 11, 9, 8, 3, 3, 3, 3, 0, 0, 7, 2, 2, 5, 0]}, "mean_frequency_cm-1": 245, "mean_frequency_by_element_cm-1": {"Na": 124, "P": 402, "S": 233}, "debye_temperature_of_the_mean_frequency_K": 470, "widest_gap_cm-1": 107, "branch_groups": [{"branches": 32, "range_cm-1": [0, 193], "kinetic_energy_percent": {"S": 56, "Na": 36}}, {"branches": 4, "range_cm-1": [207, 229], "kinetic_energy_percent": {"S": 80, "P": 12}}, {"branches": 2, "range_cm-1": [235, 247], "kinetic_energy_percent": {"S": 88}}, {"branches": 4, "range_cm-1": [254, 264], "kinetic_energy_percent": {"S": 79, "P": 20}}, {"branches": 2, "range_cm-1": [301, 310], "kinetic_energy_percent": {"S": 72, "P": 27}}, {"branches": 2, "range_cm-1": [344, 346], "kinetic_energy_percent": {"P": 55, "S": 45}}, {"branches": 2, "range_cm-1": [378, 391], "kinetic_energy_percent": {"S": 84, "P": 16}}, {"branches": 2, "range_cm-1": [416, 418], "kinetic_energy_percent": {"S": 98}}, {"branches": 4, "range_cm-1": [525, 569], "kinetic_energy_percent": {"P": 56, "S": 44}}, {"branches": 2, "range_cm-1": [595, 613], "kinetic_energy_percent": {"P": 62, "S": 38}}, {"branches": 4, "range_cm-1": [630, 693], "kinetic_energy_percent": {"P": 63, "S": 37}}], "zero_point_energy_meV_per_atom": 45.6, "vibrational_free_energy_meV_per_atom": {"50 K": 45, "100 K": 41, "200 K": 23, "298 K": -5, "600 K": -128, "1000 K": -349}, "vibrational_entropy_J_per_K_mol_atoms": {"50 K": 4.5, "100 K": 11.4, "200 K": 22.5, "298 K": 30.6, "600 K": 46.6, "1000 K": 59.0}, "isochoric_heat_capacity_J_per_K_mol_atoms": {"50 K": 7.0, "100 K": 13.0, "200 K": 18.9, "298 K": 21.4, "600 K": 23.9, "1000 K": 24.5}, "isochoric_specific_heat_at_298_K_J_per_g_K": 0.714, "mean_on_site_force_constant_N_per_m": {"Na": 24, "P": 381, "S": 155}, "rms_displacement_along_one_axis_at_298_K_Å": null, "rms_displacement_along_one_axis_at_0_K_Å": null, "rms_displacement_by_axis_at_298_K_Å": null}, "ground_state": {"method": "r²SCAN", "program": "dft", "energy_above_hull_meV_per_atom": 0, "magnetic_order": "none"}, "notes_on_the_results": {"notes": ["No mode is imaginary at the wavevectors that were calculated. Between them the interpolation dips to 9i cm⁻¹ in a few modes, which is probably its own error.", "The zone's boundary is listed only where a wave doubles the cell. The softest mode there has 64% of its kinetic energy on S, 22% on P and 14% on Na, and moves the atoms mostly along a.", "The displacements are unsettled and may be far off, and the sums at 50 to 200 K are less sure than the rest, since they rest on the longest waves, which the interpolation makes too soft.", "A mode at Γ or on the zone's boundary is too soft, beside the calculation's noise, to be sure of its frequency or that it's real.", "The dispersion's lines are in the reciprocal axes of the conventional cell, and run from Γ up to the wave that doubles the primitive cell. A point with * is interpolated, which is least sure for the lowest branches, and can make a real mode imaginary. At ζ = 0 the longitudinal modes have their shift for that direction. Here the interpolation may well make the lowest modes too soft."]}, "run_times": {"this_property": ["r²SCAN single point, 156 runs: from 10 s (20 atoms, 64 k-points) to 35 s (40 atoms, 32 k-points) on 16 vCPUs (AMD EPYC), summing to 63 min.", "r²SCAN DFPT permittivity and Born charges with their ground state (20 atoms, 36 k-points, further k-points of its own for the field's response): 29 s on 16 vCPUs (AMD EPYC).", "phonopy, phonon spectrum and thermal properties from given force constants (20 atoms): 5 s on 4 vCPUs (AMD EPYC).", "phonopy, phonon density of states from given force constants (20 atoms): 2 s on 4 vCPUs (AMD EPYC).", "phonopy, phonon dispersion from given force constants (20 atoms): 1 s on 4 vCPUs (AMD EPYC).", "Together these used 17 vCPU-hours."]}}